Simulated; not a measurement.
{"formula": "Ca3SnO", "space_group": "Pm-3m", "property": "surface energy and band edges", "of": {"face": "(2 1 0)", "termination": "half a plane of CaSn, with Ca2O at 1.08 Å beneath it as cut"}, "method": {"name": "r²SCAN on a slab, with HSE06 for the band edges that are marked so", "program": "dft", "known_error": "In our tests on ten faces, ionisation energies were on average 0.4 eV off in HSE06 and 0.8 in r²SCAN, and up to 1.1 and 1.7 too low (MgO), and seven faces' affinities 0.3 and 0.4 eV off on average, and up to 0.9 and 1.2; the surface energy is untested."}, "notes": ["The band edges given are the crystal's own.", "The surface stress is rough: in our test on one face of a metal, it went from 0.8 to 1.9 N/m with the mesh and the thickness.", "The cut leaves half of one plane on each side, and a face that ends in a whole plane can have very different values.", "The cut breaks 19.3 Ca–Sn (3.41 Å) and 5.8 Ca–O (2.41 Å) bonds per nm², for the two new faces together.", "The slab is bare and stoichiometric. A learned potential (PET-OMat) chose its cut and starting positions, from which r²SCAN relaxed it, with its middle held. A reconstruction may have been missed.", "The remaining notes are on the crystal's structure and ground state.", "With spin–orbit coupling a gap in r²SCAN is usually too narrow, so it needn't be nearer the real one than the gap without."], "caution": "Some of these results are doubtful; see the notes after them.", "values": {"surface_energy_J_per_m2": 1.1, "ionisation_energy_eV": 2.9, "electron_affinity_eV": 2.76, "ionisation_energy_hse06_eV": 3.04, "electron_affinity_hse06_eV": 2.67, "work_function_eV": 2.96, "gap_at_face_eV": 0.0, "tensile_surface_stress_averaged_over_directions_N_per_m": 0.1, "outer_atoms_move_out_from_slab_middle_A": {"Ca": -0.29, "Sn": -0.19}}, "structure": {"cell": {"a": 4.817}, "sites": [["Ca", "3c", 0, 0.5, 0.5], ["Sn", "1a", 0, 0, 0], ["O", "1b", 0.5, 0.5, 0.5]], "relaxed_in": "r²SCAN", "starting_structure": "a measured one from the Crystallography Open Database", "slab": {"atoms": 90, "thickness_A": 19.4, "surface_cell": {"a": 9.63, "b": 10.77, "gamma": 90.0}}}, "ground_state": {"method": "r²SCAN", "program": "dft", "energy_above_hull_meV_per_atom": 0, "magnetic_order": "none"}, "notes_on_the_results": {"notes": ["The face has states of its own at the Fermi level. Moments or a larger reconstruction could open a gap and lower the energy.", "HSE06 was run on a mesh that is coarse for a slab with no gap, so its band edges are less sure.", "The values leave out spin–orbit coupling, which takes the crystal's gap from 0.14 to 0.00 eV, and can move both band edges. If it inverts the bands, the real face may have states that cross the gap.", "Another cut of this face gives 1.17 J/m², as the mean of its two sides.", "The remaining notes are on the crystal's structure and ground state.", "In r²SCAN, a gap as narrow as this crystal's is often half the real one, or less."]}, "run_times": {"this_property": ["The learned potential PET-OMat, first guess at the structure, which DFT may not use (5 atoms): 10 s on 4 vCPUs (Intel Xeon).", "The learned potential PET-OMat, screening and relaxations of candidate slabs, 3 runs (at most 128 atoms): from 30 s (1 face) to 64 s (7 faces) on 16 vCPUs (Intel Xeon), summing to 2.1 min.", "r²SCAN single point, 10 runs: from 3 s (5 atoms, 252 k-points) to 77 s (30 atoms, 15 k-points, cell with vacuum) on 4 vCPUs (AMD EPYC), summing to 5.6 min.", "r²SCAN single point, 13 runs: from 16 s (10 atoms, 1,008 k-points) to 95 min (90 atoms, 36 k-points, cell with vacuum) on 16 vCPUs, summing to 2.0 h.", "r²SCAN relaxation in a fixed cell, 11 runs (cell with vacuum): from 2.2 min (25 atoms, 20 k-points, 6 steps) to 55 min (90 atoms, 16 k-points, 5 steps) on 16 vCPUs, summing to 2.3 h.", "HSE06 single point, 4 runs: from 9 s (5 atoms, 128 k-points) to 15 min (30 atoms, 15 k-points, cell with vacuum) on 16 vCPUs (AMD EPYC), summing to 37 min.", "HSE06 single point (60 atoms, 6 k-points, cell with vacuum): 47 min on 32 vCPUs (Intel Xeon).", "HSE06 single point with band energies, 4 runs (5 atoms, 128 k-points, bands at 2 k-points): 17 to 20 s each on 16 vCPUs (AMD EPYC), summing to 74 s.", "r²SCAN single point with band energies, 2 runs (5 atoms, bands at 1 k-point): 2 s (128 k-points) and 2 s (256 k-points) on 4 vCPUs (AMD EPYC).", "r²SCAN single point with band energies, 2 runs (cell with vacuum): 79 s (35 atoms, 30 k-points, bands at 22 k-points) and 1.9 h (90 atoms, 36 k-points, bands at 12 k-points) on 16 vCPUs (AMD EPYC).", "Together these used 136 vCPU-hours.", "These runs were for 5 cuts of its faces together."]}}